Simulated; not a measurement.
{"formula": "InAlN2", "space_group": "Pmc2_1", "property": "band gap", "method": {"name": "HSE06, without phonons or spin–orbit coupling, but for the values that name the coupling", "program": "dft", "known_error": "In our tests on 150 semiconductors to which it gave 1 to 4 eV, HSE06 missed the measured gap by 0.3 eV on average, and was up to about 1 eV too narrow in ionic ones."}, "structure": {"cell": {"a": 3.294, "b": 5.771, "c": 5.372}, "sites": [["In", "2a", 0, 0.176, 0], ["Al", "2b", 0.5, 0.3394, 0.4984], ["N", "2a", 0, 0.1893, 0.5937], ["N", "2b", 0.5, 0.3659, 0.1484]], "relaxed_in": "r²SCAN", "starting_structure": "an ordered model of a disordered alloy, made by putting other elements into a structure from the Materials Project or the Crystallography Open Database and relaxing it with the learned potential PET-OMat"}, "values": {"band_gap_eV": 2.51, "gap_type": "direct", "valence_top_at": "Γ", "conduction_bottom_at": "Γ", "least_direct_gap_eV": 2.51, "band_gap_with_spin_orbit_eV": 2.51}, "measured": ["Measured on Al0.5In0.5N (alloy, wurtzite, P63mc): optical gap 2.56 eV (film, sputtered on sapphire, degenerate n-type 10^20-10^21 cm-3, Burstein-Moss shifted)."], "ground_state": {"method": "r²SCAN", "program": "dft", "energy_above_hull_meV_per_atom": 39, "band_gap_eV": 1.78, "magnetic_order": "none"}, "notes_on_the_results": {"notes": ["Spin–orbit coupling doesn't change the gap in r²SCAN on this structure, and so is taken not to change HSE06's.", "The remaining notes are on the crystal's structure and ground state.", "Another structure of this formula, one from the Materials Project in space group Pna2_1, lies 26 meV per atom below the crystal."]}, "run_times": {"this_property": ["HSE06 single point with band energies (8 atoms, 108 k-points, bands at 4 k-points): 15 s on 16 vCPUs (AMD EPYC).", "r²SCAN+SOC single point with band energies (8 atoms, 90 k-points, with a search for the band edges over many further k-points): 10 s on 16 vCPUs (AMD EPYC).", "Together these used 6.7 vCPU-minutes.", "Of these, the runs added for a study of the band edges with spin–orbit coupling (methods run: r²SCAN+SOC) used 2.7 vCPU-minutes.", "A calculation may also rest on runs that weren't added for it."]}}